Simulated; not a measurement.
{"formula": "NiPa2O6", "space_group": "Pnnm", "property": "magnetic ordering temperature, exchange couplings and magnons", "method": {"name": "r²SCAN+U (U = 2.4 eV on Ni) fit to collinear orders' energies, with a classical Monte Carlo", "program": "The DFT code and UppASD 6.0.2", "known_error": "On oxides and fluorides with a U it was mostly too low, and came within a quarter of the measured ordering temperature for 7 of 9 in our first test but only 1 of 11 in a second, where it gave 0.1 to 2 times the measured one, and it was far too high for a ferromagnetic iodide."}, "notes": ["These values belong to the calculated collinear order, which may well not be the real one, and another order would have others.", "The couplings are from the energies of collinear orders, with the relaxed crystal held. 16 runs were made, in cells of up to 36 atoms. The k-meshes have 18 to 36 points.", "The model leaves out anisotropy, which can hold a collinear order against a small gain.", "The Curie–Weiss temperature is much rougher than an ordering temperature, and can have the wrong sign where couplings compete.", "A coupling's neighbours are the number of such pairs that an atom of its first site has, on average.", "With the same couplings, quantum spins S would have mean-field and Curie–Weiss temperatures (S + 1)/S times as large as these classical ones.", "With a U the couplings and magnons may still be too strong. Classical spins order too low, which can hide that in the temperature.", "The values leave out spin–orbit coupling.", "The remaining notes are on the crystal's structure and ground state.", "Few compounds of Pa have been made, so a missing competing phase is likelier than usual.", "In our tests on oxides of divalent Mn or Ni, the gap in r²SCAN with a U was mostly too narrow, by up to 1.8 eV.", "With spin–orbit coupling a gap in r²SCAN+U is usually too narrow, so it needn't be nearer the real one than the gap without.", "r²SCAN+U can choose the wrong magnetic order, or give one to a crystal that really has none."], "caution": "Some of these results are doubtful; see the notes after them.", "structure": {"cell": {"a": 5.391, "b": 5.474, "c": 9.049}, "sites": [["Ni", "2a", 0, 0, 0], ["Pa", "4f", 0, 0.5, 0.1941], ["O", "4g", 0.1763, 0.3347, 0], ["O", "8h", 0.2172, 0.8402, 0.1675]], "relaxed_in": "r²SCAN+U (U = 2.4 eV on Ni)", "starting_structure": "a calculated one from the Alexandria database"}, "values": {"neel_temperature_K": null, "mean_field_temperature_K": null, "curie_weiss_temperature_K": -4.6, "model_keeps_the_order": false, "magnon_bandwidth_meV": null, "mean_spins_with_what_they_induce_μB": {"Ni": 2.0}, "chief_couplings": [{"pair": "Ni–Ni", "distance_Å": 5.39, "neighbours": 2, "spins": "opposed", "J_meV": -0.35}, {"pair": "Ni–Ni", "distance_Å": 5.47, "neighbours": 2, "spins": "parallel", "J_meV": 0.04}, {"pair": "Ni–Ni", "distance_Å": 5.94, "neighbours": 8, "spins": "half opposed", "J_meV": -0.07}, {"pair": "Ni–Ni", "distance_Å": 7.68, "neighbours": 2, "spins": "opposed", "J_meV": 0.0}, {"pair": "Ni–Ni", "distance_Å": 9.05, "neighbours": 2, "spins": "parallel", "J_meV": 0.0}]}, "ground_state": {"method": "r²SCAN+U", "program": "dft", "energy_above_hull_meV_per_atom": 84, "magnetic_order": "antiferromagnetic"}, "notes_on_the_results": {"notes": ["They are fitted to E = −Σ J e·e over pairs of unit vectors, so a positive J favours parallel spins. There are 5 couplings, out to 9.0 Å, which take in those of longer bonds. The fit has no separate term for one bond within that reach, at 7.68 Å, so its coupling is either missing or taken in by others. The fit misses the energies by 0.00 meV per spin, where those energies span 0.99 meV per spin.", "All of one atom's couplings add up to: Ni +0.78 meV. In such a sum each counts as positive where it favours this order. In the model, parallel spins lie 0.98 meV per spin above this order, with the structure held.", "Cooled in UppASD, the model ends in a spiral or canted state, 0.03 meV per spin below this order. That gain is 6.9% of the cooled state's energy. In that state the Ni–Ni pairs at 5.94 Å that are parallel in this order have a mean cosine of −0.20, and the Ni–Ni pairs at 5.94 Å that are opposed in this order have a mean cosine of −0.20.", "In a classical Monte Carlo (UppASD) the cooled state orders at 1.3 K, against 3.2 K in mean field. Since that state isn't the collinear order that was calculated, neither of its temperatures is given as a value.", "The remaining notes are on the crystal's structure and ground state.", "The ground state's band edges weren't searched for again with spin–orbit coupling, so its gap with that may be too wide."]}, "run_times": {"this_property": ["r²SCAN+U single point, 12 runs (36 atoms, spin-polarised): from 22 s to 36 s (both of those: 24 k-points) on 16 vCPUs (AMD EPYC), summing to 5.8 min.", "r²SCAN+U single point, 4 runs (spin-polarised): from 24 s (18 atoms, 36 k-points) to 2.0 min (36 atoms, 18 k-points) on 4 vCPUs (AMD EPYC), summing to 4.2 min.", "UppASD, classical Heisenberg Monte Carlo temperature scan with the model's ground state (4 spins and 32 couplings per cell, supercells of some thousands of spins): 36 s on 16 vCPUs (AMD EPYC).", "Together these used 2.0 vCPU-hours."]}}